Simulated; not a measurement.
{"formula": "ZrInAl2", "space_group": "P4/mmm", "property": "relaxed structure and formation energy", "method": {"name": "r²SCAN", "program": "dft", "known_error": "On alloys and other crystals with few anions or none in our tests, it missed measured formation enthalpies by 0.05 eV per atom and volumes by 1.5% on average. Its competing phases and elements may have used any of our builds. Put on one zero, their energies agreed within 0.13 meV per atom in nine of ten, but about one magnetic run in fifty ended in another state."}, "notes": ["A learned potential took the relaxation's first steps, and DFT finished it. No distortion of lower symmetry was looked for, except any that an order of spins or orbitals brings, so the crystal may be unstable against one.", "The hull is built from a list of measured and predicted phases of these elements, in the same method. Most of those were relaxed by a learned potential and then loosely by DFT, which in a few left the potential's cell as it was.", "In our tests the cohesive energies of 22 transition metals missed by 0.4 eV per atom on average, and a compound carries its elements' errors in proportion.", "The states at the Fermi level are averaged over about 0.1 eV.", "The formation energy is relative to ω-Zr (lower in r²SCAN than its usual form), tetragonal In and fcc Al.", "Our list of phases has no other structure of this formula, so none was compared."], "values": {"formation_energy_eV_per_atom": -0.363, "energy_above_hull_meV_per_atom": 103, "cohesive_energy_eV_per_atom": 4.18, "band_gap_eV": 0.0, "states_at_fermi_level_per_eV_per_atom": 0.51, "unenhanced_sommerfeld_coefficient_mJ_per_K2_per_mol_of_atoms": 1.21, "density_g_per_cm3": 5.76, "volume_Å3_per_atom": 18.75, "magnetic_order": "none", "dimensions_of_bonding": 3, "is_polar": false, "nearest_neighbours_Å": {"In–Al": 2.97, "Zr–Al": 2.97}, "neighbours": {"Zr": "8 Al at 2.97 Å and 4 In at 3.02 Å [cuboctahedron]", "In": "8 Al at 2.97 Å and 4 Zr at 3.02 Å [cuboctahedron]", "Al": "4 Zr at 2.97 Å, 4 In at 2.97 Å and 4 Al at 3.02 Å [cuboctahedron]"}, "lowest_mixture_of_other_formulas": [{"formula": "ZrAl2", "space_group": "P6_3/mmc", "share_of_atoms": 0.375, "formation_energy_eV_per_atom": -0.607, "structure_is_from": "the Materials Project"}, {"formula": "ZrAl3", "space_group": "I4/mmm", "share_of_atoms": 0.333, "formation_energy_eV_per_atom": -0.525, "structure_is_from": "the Materials Project"}, {"formula": "ZrIn6", "space_group": "P6_3/mmc", "share_of_atoms": 0.292, "formation_energy_eV_per_atom": -0.219, "structure_is_from": "our own calculations"}], "energy_above_that_mixture_meV_per_atom": 103}, "structure": {"cell": {"a": 4.265, "c": 4.122}, "sites": [["Zr", "1a", 0, 0, 0], ["In", "1c", 0.5, 0.5, 0], ["Al", "2e", 0, 0.5, 0.5]], "relaxed_in": "r²SCAN", "before_relaxation": {"source": "a calculated one from the Alexandria database", "space_group": "P4/mmm", "cell": {"a": 4.287, "c": 4.159}, "sites": [["Zr", "1a", 0, 0, 0], ["In", "1c", 0.5, 0.5, 0], ["Al", "2e", 0, 0.5, 0.5]]}}, "notes_on_the_results": {"notes": ["No lower state came from starting with parallel or opposed spins."]}, "run_times": {"relaxation_and_ground_state": ["The learned potential PET-MAD, first guess at the structure, which DFT may not use (4 atoms): 8 s on 4 vCPUs (AMD EPYC).", "r²SCAN single point, 9 runs: from 6 s (4 atoms, 384 k-points, light settings) to 16 s (8 atoms, 192 k-points, spin-polarised, light settings) on 4 vCPUs (Intel Xeon), summing to 83 s.", "r²SCAN relaxation (4 atoms, 490 k-points, 5 steps): 10 s on 4 vCPUs (Intel Xeon).", "r²SCAN relaxation (4 atoms, 2,662 k-points, 4 steps): 10 s on 16 vCPUs (Intel Xeon).", "r²SCAN single point with band energies (4 atoms, 588 k-points, bands at 270 k-points): 7 s on 4 vCPUs (Intel Xeon).", "Together these used 9.9 vCPU-minutes."]}}